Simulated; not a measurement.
{"formula": "Cu4NiSi2S7", "space_group": "P1", "property": "spontaneous polarisation and its reversal", "method": {"name": "r²SCAN, with a search for a non-polar structure from which the Berry phase could be followed, at 0 K", "program": "The DFT code, with our own scripts for that search", "known_error": "The error of these figures isn't known, since our tests against measurement counted no such run."}, "notes": ["Of six far references that were found, DFT was given only the two that a learned potential, PET-OMat, chose after relaxing each itself. No value here is the potential's.", "References were sought only in the cell of the crystal's magnetic order. An antipolar order that needs a larger cell wasn't tried, and could lie far lower, even below the crystal.", "The search can miss a real ferroelectric, as in our tests it did NaNO₂, which reverses by turning its groups.", "The remaining notes are on the crystal's structure and ground state.", "r²SCAN can choose the wrong magnetic order, or give one to a crystal that really has none."], "caution": "Some of these results are doubtful; see the notes after them.", "structure": {"cell": {"a": 5.259, "b": 6.297, "c": 8.149, "alpha": 97.34, "beta": 91.12, "gamma": 114.22}, "sites": [["Cu", "1a", 0, 0, 0], ["Cu", "1a", 0.13, 0.2935, 0.4271], ["Cu", "1a", 0.4179, 0.8525, 0.2955], ["Cu", "1a", 0.5774, 0.1567, 0.7214], ["Ni", "1a", 0.3073, 0.6054, 0.8704], ["Si", "1a", 0.7184, 0.4239, 0.1436], ["Si", "1a", 0.8825, 0.7225, 0.5755], ["S", "1a", 0.0859, 0.7016, 0.0808], ["S", "1a", 0.2361, 0.0014, 0.507], ["S", "1a", 0.4003, 0.3008, 0.9424], ["S", "1a", 0.5589, 0.5693, 0.3618], ["S", "1a", 0.6937, 0.8561, 0.7685], ["S", "1a", 0.8019, 0.1437, 0.2093], ["S", "1a", 0.9748, 0.4462, 0.6494]], "relaxed_in": "r²SCAN", "starting_structure": "a measured one from the Crystallography Open Database"}, "values": {"spontaneous_polarisation_μC_per_cm2": null, "switching_barrier_upper_bound_meV_per_atom": null, "polar_well_depth_upper_bound_meV_per_atom": null, "ideal_switching_field_upper_bound_MV_per_cm": null}, "ground_state": {"method": "r²SCAN", "program": "dft", "energy_above_hull_meV_per_atom": 4, "magnetic_order": "antiferromagnetic"}, "notes_on_the_results": {"notes": ["This run failed a check, so its figures are only in these notes, as calculated, and aren't given as values. The non-polar structure that was found is so distant that, without a firm path to it, it says little of the polar well.", "No polarisation or barrier is given. The reference is a non-polar structure halfway to the reversed crystal, but it came out with no gap, or one under 0.15 eV, which in a magnet may be a failing of the calculation. Each atom is taken straight to a nearby place of its kind in the reversed copy, so routes on which a group turns far, and most on which layers slide, aren't tried.", "Relaxed with its symmetry held, the reference has space group P-1, and came out 167 meV per atom above the crystal.", "With its own axes and origin, it has a = 5.863 Å, b = 5.864 Å, c = 9.096 Å, alpha = 100.5°, beta = 97.98° and gamma = 117.01°, with Cu at 2i (0.044, 0.0891, 0.3564), Cu at 2i (0.3567, 0.6788, 0.2149), Ni at 1a (0, 0, 0), Si at 2i (0.3584, 0.6109, 0.7905), S at 1e (0.5, 0.5, 0), S at 2i (0.0359, 0.6779, 0.8033), S at 2i (0.2893, 0.283, 0.6133) and S at 2i (0.3053, 0.0258, 0.2043).", "Another reference, in space group P-1, lies 168 meV per atom above the crystal. It gives no polarisation, since it came out with no gap, or one under 0.15 eV, which in a magnet may be a failing of the calculation.", "The lowest reference did relax, but we give no depth for the polar well where a calculation on its route failed or is in doubt.", "The search found only far references, which take a large shear, or a shift of over 1.2 Å for some atom or 0.56 Å as a root mean square. A real crystal may well not switch by so long a route.", "The remaining notes are on the crystal's structure and ground state.", "The crystal's relaxation began in space group C2 with 14 atoms in the primitive cell, and didn't keep that symmetry.", "The pattern of the opposed spins is in doubt, since the order that was lowest in rougher runs seems to lack a change of structure by which the ground state gained.", "Calculated moments can open a gap as narrow as this crystal's in one that is really a metal, as r²SCAN's do in TaSe₂, though a real gap may also be wider."]}, "run_times": {"this_property": ["The learned potential PET-OMat, screening of polarisation-switching paths (28 atoms, 6 paths): 53 s on 4 vCPUs (Intel Xeon).", "r²SCAN relaxation, 4 runs (28 atoms, spin-polarised): from 68 s (72 k-points, 2 steps) to 2.6 min (45 k-points, 22 steps) on 16 vCPUs, summing to 7.5 min.", "r²SCAN single point, 2 runs (28 atoms, spin-polarised): 85 s (200 k-points) and 2.0 min (192 k-points) on 16 vCPUs (AMD EPYC).", "Together these used 3.0 vCPU-hours."]}}